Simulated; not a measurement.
{"formula": "Zn4BeS5", "space_group": "I-4m2", "property": "point defect", "of": {"defect": "interstitial Zn"}, "method": {"name": "r²SCAN supercell at one k-point, searched from several starting structures in PBEsol, corrected for its size, and set against HSE06's band edges", "program": "VASP 6.6.1, with our DFT code for the band edges and the permittivity, and pydefect 0.10.1 for the correction", "known_error": "This sort of defect wasn't checked systematically, but donors' levels deeper than 0.1 eV were 0.4 eV from measured ones on average, and anion vacancies' 0.6 eV; formation energies were 0.5 eV off for Schottky and Frenkel pairs, nearly all in halides, and a like calculation of neutral oxygen vacancies was 0.8 eV off."}, "notes": ["Charges from +2 to 0 were calculated, in a supercell of 90 atoms whose images lie 11.2 Å apart. There, at one mean-value k-point, away from Γ, VASP relaxed 20 defect structures with PBEsol, and then, with r²SCAN, the best at each charge that the defect held. A relaxation stops, often at its first step in the second functional, once it is predicted to gain under 4 meV more in the first or 8 meV in the second, and that gain is counted. One that runs out of steps may have up to 50 meV left. The size correction (after Kumagai and Oba) uses a static permittivity of 8.2 to 8.5 by axis.", "The remaining notes are on the crystal's structure and ground state.", "The gap in r²SCAN is typically 20 to 30% too narrow, by our tests."], "values": {"host_band_gap_eV": 3.75, "stable_charges": [2, 0], "further_charges_may_be_stable": true, "transition_levels": [{"charges": "+2/0", "above_valence_band_eV": 2.76, "below_conduction_band_eV": 0.99}], "formation_energy_with_fermi_level_at_valence_band_top_eV": {"+2": -1.68, "+1": 1.33, "0": 3.85}, "formation_energy_with_fermi_level_in_mid_gap_eV": 2.07, "growth_for_these_energies": {"favours_the_defect": "most", "chemical_potentials_from_elements_at_0_K_eV": {"Zn": 0.0}, "in_equilibrium_with": ["the phases into which the crystal would decompose, in its place", "elemental Zn"]}, "opposite_growth": {"chemical_potentials_from_elements_at_0_K_eV": {"Zn": -1.96}, "in_equilibrium_with": ["the phases into which the crystal would decompose, in its place", "elemental S", "solid ZnS from the Materials Project"], "adds_to_formation_energy_eV": 1.96}, "capture_of_a_carrier": {"charge_before": 0, "captures": "hole", "zero_phonon_line_eV": 2.52, "relaxation_energy_eV": 1.02, "mean_phonon_energy_meV": 35, "huang_rhys_factor": null, "classical_barrier_to_nonradiative_capture_eV": 0.55, "emission_peak_if_radiative_eV": 1.5, "emission_width_at_300_K_eV": 0.58}}, "structure": {"cell": {"a": 3.726, "c": 26.625}, "sites": [["Zn", "4e", 0, 0, 0.1981], ["Zn", "4e", 0, 0, 0.4057], ["Be", "2a", 0, 0, 0], ["S", "2c", 0, 0.5, 0.25], ["S", "4f", 0, 0.5, 0.042], ["S", "4f", 0, 0.5, 0.6462]], "relaxed_in": "r²SCAN", "starting_structure": "a calculated one, made by putting other elements into a structure from the Materials Project or the Crystallography Open Database and relaxing it with the learned potential PET-OMat"}, "ground_state": {"method": "r²SCAN", "program": "our DFT code", "energy_above_hull_meV_per_atom": 22, "magnetic_order": "none"}, "notes_on_the_results": {"notes": ["Aligned by the mean electrostatic potential, HSE06's valence-band top lies 0.47 eV below r²SCAN's, and its conduction-band bottom 0.18 eV above r²SCAN's, whose gap is 3.11 eV with the supercell's settings. Unless it is said below, a deep level stays put while those edges move, so its depth changes by that edge's shift.", "The level (+2/0) takes more than one electron at once (negative U), and there the charge +1 lies 0.25 eV higher.", "At a charge of +2, it has 4 S at 2.27 to 2.43 Å, and one Be atom has moved 2.7 Å away from it. At a charge of 0, it has 4 S at 2.28 to 2.69 Å, 1 Be at 2.30 Å and 1 Zn at 2.62 Å, and one Be atom has moved 2.1 Å away from it.", "These energies put the crystal 22 meV per atom above its competing phases of other formulas, which is within the functional's error, so it is taken as level with them, which narrows the chemical potentials' range or fixes them.", "At a charge of 0 the defect can capture a hole from the valence-band top, which frees 2.52 eV. The atoms then move, and give 1.02 eV to phonons, so the emission peaks at 1.50 eV. Of that relaxation, 0.11 eV is the correction for the cell's size, mostly for the ions' polarisation beyond it. The motion and its forces are only those within the cell. By the forces that set off that motion, the phonons' mean energy is 35 meV, and so the Huang–Rhys factor is 29. That makes the band 0.44 eV wide at half its height in the cold, and 0.58 eV at 300 K. The two states' parabolas cross 0.55 eV up, which is the classical barrier to capture without light. Any error in HSE06's gap passes into these energies. This capture is at the level (+1/0), 2.52 eV above the valence-band top and 1.24 eV below the conduction-band bottom. That isn't among the levels above, since the state at a charge of +1 misses being stable by 0.25 eV where it comes nearest. In that state, with one unpaired electron and 47% of the atoms' spin on one Be, it has 4 S at 2.26 to 2.53 Å and 1 Be at 2.38 Å, and one Be atom has moved 2.2 Å away from it. Stiff modes rule the phonons' mean energy, and far softer ones may rule the atoms' motion, so that Huang–Rhys factor can't be trusted. In our tests in GaN, this method's emission peaks were 0.15 to 0.9 eV too low.", "No run was made at a negative charge, since the search stops where PBEsol shows no level of the defect's own for more electrons, so such a state isn't ruled out. At charges of +2 and 0, seven of the structures began with this Zn exchanged with a nearby Be, or in a further void, between cations. Low-lying results were relaxed at neighbouring charges too. The promising ones were relaxed with r²SCAN too, and were to count only where they lay over 0.05 eV below the best other structure. In VASP's runs with r²SCAN, those led to a lower structure than the rest of the search did, by 0.76 eV at +2, 0.35 eV at +1 and 0.44 eV at 0. At +2, +1 and 0 this Zn has taken the place of one Be, and lies 0.19 to 0.39 Å from that site. So the defect is there really Zn on Be's site, with an interstitial Be 2.30 to 2.84 Å away. At +2 that Be has 4 S at 2.13 Å. No barrier between the forms was calculated, so a higher one may persist, with other levels. The distortions that might trap a carrier at +2 were sought only on the Zn and the atoms nearest it, which needn't include the displaced Be. Once this Zn has the site of one Be, and that atom lies about 4.0 Å away or more, the two are taken as separate defects, and aren't counted here. Those may together cost less.", "Where this defect's charge is +2, an atom has left its site, or a carrier lies some way off, so the defect has no clear centre. The size correction's point charge is then put at whichever of several places, among the defect's parts, makes the correction largest. One point charge describes so extended a defect only roughly, so that energy and its levels are less sure.", "With the Fermi level less than 0.84 eV above the valence-band top its energy is below zero, so it would form until it had pushed the Fermi level back.", "Each charge's spin was chosen at a k-point that splits degenerate levels, and in PBEsol unless another came close there, so a higher one may be the true one. Only its likeliest places were calculated, so a lower one may have been missed. Only the nearest neighbours are listed, so longer bonds may be left out. HSE06 often makes so wide a gap too narrow, by a few tenths of an eV or, in the widest, by over 2 eV, so levels may lie further from one edge or both than is given, and one just inside the true gap may be missed. The edges' error also passes into the formation energies of charged states, and of those with a shallow or localised carrier."]}, "run_times": {"this_property": ["Our DFT code, r²SCAN single point (10 atoms, 49 k-points): 4 s on 4 vCPUs (Intel Xeon 6975P-C).", "Our DFT code, HSE06 single point with band energies (10 atoms, 25 k-points, bands at 3 k-points): 27 s on 16 vCPUs (AMD EPYC).", "Our DFT code, r²SCAN single point with band energies (10 atoms, 144 k-points, bands at 4 k-points): 11 s on 4 vCPUs (AMD EPYC).", "Our DFT code, r²SCAN DFPT Γ-point phonons, permittivity and Born charges with their ground state (10 atoms, 49 k-points, further k-points of its own for the field's response): 24 s on 16 vCPUs (AMD EPYC).", "pydefect, finite-size charge corrections, 22 runs: 2 to 7 s each on 4 vCPUs, summing to 74 s.", "Its runs, timed or not, include those on the perfect crystal, and any on an element, but not those behind its hull of competing phases."]}}